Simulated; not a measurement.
{"series": "The B–W system: Hall coefficients", "what_changes": "the structure, and the share of W where the formulas differ", "about": "These values are gathered from the members' own records, and the series may have further members that aren't given here. A pair of members is compared in the methods that have both. The methods disagree on it if two put it in opposite orders, each by more than any stated margin, and it's otherwise too close to tell if one is within that margin. Signs are counted likewise. A percentage is null where the mean size is within the margin. Agreement between methods doesn't show that they're right.", "quantities": [{"quantity": "the mean weak-field Hall coefficient at 295 K, for equal mean free paths, in 1e-10 m³/C", "methods_and_checks": ["Plane-wave PAW DFT, on perfect crystals at zero pressure, some of which may really be disordered, or stable only at another pressure or temperature. The main method is r²SCAN. Every method takes the main one's 0 K lattice. The transport is semiclassical, and the scattering isn't calculated: all states are assumed to have equal paths. The mean is a third of the Hall tensor's trace, and is negative for electrons. Our Hall coefficients missed their lab check, which was fixed beforehand for equal paths. In 15 nonmagnetic compounds at room temperature, two of them silicides and none an aluminide, the main method's differed from the measured ones by a median 59%, with one sign wrong, and 5 of 14 elements' signs were wrong too. For equal times the compounds' differed by 57%, with no sign wrong. With the phonons' own scattering they differed by 39%, with no sign wrong, in the 14 that gave a value. Most of the measurements are of films or were read off figures, and three doubtful ones were left out. Other studies of three of our worst misses, which we looked for only afterwards, differ from those used by up to tenfold and lie nearer to ours, so these figures may overstate our errors up to twofold."], "members": [{"member": "WB (Cmcm)", "note": "In HSE06 the program warned of a possible lower state, with a gap or unpaired spins, though true metals can get that warning too. None was searched for.", "r²SCAN": -0.846, "PBEsol": -0.967, "LAK": -0.706, "HSE06": -0.693, "r²SCAN with spin–orbit coupling": -0.792}, {"member": "WB (I4_1/amd)", "note": "In HSE06 the program warned of a possible lower state, with a gap or unpaired spins, though true metals can get that warning too. None was searched for.", "r²SCAN": -1.04, "PBEsol": -1.24, "LAK": -0.998, "HSE06": -1.05, "r²SCAN with spin–orbit coupling": -1.38}, {"member": "W2B (I4/mcm)", "note": "In HSE06 the program warned of a possible lower state, with a gap or unpaired spins, though true metals can get that warning too. None was searched for. Its lattice has imaginary harmonic phonons at 295 K in r²SCAN, of up to 11i meV. Whether the real crystal keeps this structure wasn't calculated.", "r²SCAN": -1.6, "PBEsol": -1.16, "LAK": -1.98, "HSE06": -2.03, "r²SCAN with spin–orbit coupling": -1.85}], "agreement": {"margin": 0.05, "all methods": {"on_each_member's_sign": {"agree": 3, "disagree": 0}, "on_each_pair's_order": {"agree": 2, "disagree": 1}}, "PBEsol against r²SCAN": {"on_each_member's_sign": {"agree": 3, "disagree": 0}, "on_each_pair's_order": {"agree": 2, "disagree": 1}, "mean_difference": 0.0397, "mean_absolute_difference_as_percent_of_the_mean_size": 21.8, "mean_absolute_difference_in_changes_between_members_as_percent_of_their_mean_size": 84.9}, "LAK against r²SCAN": {"on_each_member's_sign": {"agree": 3, "disagree": 0}, "on_each_pair's_order": {"agree": 3, "disagree": 0}, "mean_difference": -0.066, "mean_absolute_difference_as_percent_of_the_mean_size": 16.1, "mean_absolute_difference_in_changes_between_members_as_percent_of_their_mean_size": 69.0}, "HSE06 against r²SCAN": {"on_each_member's_sign": {"agree": 3, "disagree": 0}, "on_each_pair's_order": {"agree": 3, "disagree": 0}, "mean_difference": -0.0957, "mean_absolute_difference_as_percent_of_the_mean_size": 17.0, "mean_absolute_difference_in_changes_between_members_as_percent_of_their_mean_size": 77.3}, "r²SCAN with spin–orbit coupling against r²SCAN": {"on_each_member's_sign": {"agree": 3, "disagree": 0}, "on_each_pair's_order": {"agree": 3, "disagree": 0}, "mean_difference": -0.179, "mean_absolute_difference_as_percent_of_the_mean_size": 18.5, "mean_absolute_difference_in_changes_between_members_as_percent_of_their_mean_size": 52.3}}}, {"quantity": "the mean weak-field Hall coefficient at 295 K, for equal relaxation times, in 1e-10 m³/C", "methods_and_checks": ["Plane-wave PAW DFT, on perfect crystals at zero pressure, some of which may really be disordered, or stable only at another pressure or temperature. The main method is r²SCAN. Every method takes the main one's 0 K lattice. The transport is semiclassical, and the scattering isn't calculated: all states are assumed to have equal times. The mean is a third of the Hall tensor's trace, and is negative for electrons. Our Hall coefficients missed their lab check, which was fixed beforehand for equal paths. In 15 nonmagnetic compounds at room temperature, two of them silicides and none an aluminide, the main method's differed from the measured ones by a median 59%, with one sign wrong, and 5 of 14 elements' signs were wrong too. For equal times the compounds' differed by 57%, with no sign wrong. With the phonons' own scattering they differed by 39%, with no sign wrong, in the 14 that gave a value. Most of the measurements are of films or were read off figures, and three doubtful ones were left out. Other studies of three of our worst misses, which we looked for only afterwards, differ from those used by up to tenfold and lie nearer to ours, so these figures may overstate our errors up to twofold."], "members": [{"member": "WB (Cmcm)", "note": "In HSE06 the program warned of a possible lower state, with a gap or unpaired spins, though true metals can get that warning too. None was searched for.", "r²SCAN": -1.26, "PBEsol": -1.28, "LAK": -1.25, "HSE06": -1.22, "r²SCAN with spin–orbit coupling": -1.27}, {"member": "WB (I4_1/amd)", "note": "In HSE06 the program warned of a possible lower state, with a gap or unpaired spins, though true metals can get that warning too. None was searched for.", "r²SCAN": -0.951, "PBEsol": -1.01, "LAK": -0.92, "HSE06": -0.858, "r²SCAN with spin–orbit coupling": -1.1}, {"member": "W2B (I4/mcm)", "note": "In HSE06 the program warned of a possible lower state, with a gap or unpaired spins, though true metals can get that warning too. None was searched for. Its lattice has imaginary harmonic phonons at 295 K in r²SCAN, of up to 11i meV. Whether the real crystal keeps this structure wasn't calculated.", "r²SCAN": -2.72, "PBEsol": -2.25, "LAK": -3.13, "HSE06": -3.13, "r²SCAN with spin–orbit coupling": -3.24}], "agreement": {"margin": 0.05, "all methods": {"on_each_member's_sign": {"agree": 3, "disagree": 0}, "on_each_pair's_order": {"agree": 3, "disagree": 0}}, "PBEsol against r²SCAN": {"on_each_member's_sign": {"agree": 3, "disagree": 0}, "on_each_pair's_order": {"agree": 3, "disagree": 0}, "mean_difference": 0.13, "mean_absolute_difference_as_percent_of_the_mean_size": 11.1, "mean_absolute_difference_in_changes_between_members_as_percent_of_their_mean_size": 29.9}, "LAK against r²SCAN": {"on_each_member's_sign": {"agree": 3, "disagree": 0}, "on_each_pair's_order": {"agree": 3, "disagree": 0}, "mean_difference": -0.123, "mean_absolute_difference_as_percent_of_the_mean_size": 9.1, "mean_absolute_difference_in_changes_between_members_as_percent_of_their_mean_size": 24.9}, "HSE06 against r²SCAN": {"on_each_member's_sign": {"agree": 3, "disagree": 0}, "on_each_pair's_order": {"agree": 3, "disagree": 0}, "mean_difference": -0.0923, "mean_absolute_difference_as_percent_of_the_mean_size": 11.0, "mean_absolute_difference_in_changes_between_members_as_percent_of_their_mean_size": 28.4}, "r²SCAN with spin–orbit coupling against r²SCAN": {"on_each_member's_sign": {"agree": 3, "disagree": 0}, "on_each_pair's_order": {"agree": 3, "disagree": 0}, "mean_difference": -0.226, "mean_absolute_difference_as_percent_of_the_mean_size": 13.8, "mean_absolute_difference_in_changes_between_members_as_percent_of_their_mean_size": 28.8}}}, {"quantity": "the mean weak-field Hall coefficient at 295 K, for the phonons' own scattering, in 1e-10 m³/C", "methods_and_checks": ["Plane-wave PAW DFT, on perfect crystals at zero pressure, some of which may really be disordered, or stable only at another pressure or temperature. The main method is r²SCAN. The linearised Boltzmann equation was solved at 295 K, at each functional's own 0 K lattice and without spin–orbit coupling, with harmonic phonons and their couplings from density-functional perturbation theory. It leaves out thermal expansion, anharmonicity, defects and all other scattering. The mean is a third of the Hall tensor's trace, and is negative for electrons. Our Hall coefficients missed their lab check, which was fixed beforehand for equal paths. In 15 nonmagnetic compounds at room temperature, two of them silicides and none an aluminide, the main method's differed from the measured ones by a median 59%, with one sign wrong, and 5 of 14 elements' signs were wrong too. For equal times the compounds' differed by 57%, with no sign wrong. With the phonons' own scattering they differed by 39%, with no sign wrong, in the 14 that gave a value. Most of the measurements are of films or were read off figures, and three doubtful ones were left out. Other studies of three of our worst misses, which we looked for only afterwards, differ from those used by up to tenfold and lie nearer to ours, so these figures may overstate our errors up to twofold."], "members": [{"member": "WB (Cmcm)", "note": "In HSE06 the program warned of a possible lower state, with a gap or unpaired spins, though true metals can get that warning too. None was searched for.", "r²SCAN": -1.15, "PBEsol": -1.16, "RPBE": -1.2}, {"member": "WB (I4_1/amd)", "note": "In HSE06 the program warned of a possible lower state, with a gap or unpaired spins, though true metals can get that warning too. None was searched for.", "r²SCAN": -1.09}, {"member": "W2B (I4/mcm)", "note": "In HSE06 the program warned of a possible lower state, with a gap or unpaired spins, though true metals can get that warning too. None was searched for. Its lattice has imaginary harmonic phonons at 295 K in r²SCAN, of up to 11i meV. Whether the real crystal keeps this structure wasn't calculated. There's no value in r²SCAN."}]}, {"quantity": "the transverse magnetoresistance at 295 K, in 10 T and for a path of 10 nm, in %", "methods_and_checks": ["Plane-wave PAW DFT, on perfect crystals at zero pressure, some of which may really be disordered, or stable only at another pressure or temperature. The main method is r²SCAN. Every method takes the main one's 0 K lattice. The transport is semiclassical, and the scattering isn't calculated: all states are assumed to have equal paths. It's a mean over three axes at right angles, and has no lab check."], "members": [{"member": "WB (Cmcm)", "note": "In HSE06 the program warned of a possible lower state, with a gap or unpaired spins, though true metals can get that warning too. None was searched for.", "r²SCAN": 0.84, "PBEsol": 0.88, "LAK": 0.82, "HSE06": 0.81, "r²SCAN with spin–orbit coupling": 0.72}, {"member": "WB (I4_1/amd)", "note": "In HSE06 the program warned of a possible lower state, with a gap or unpaired spins, though true metals can get that warning too. None was searched for.", "r²SCAN": 1.2, "PBEsol": 1.3, "LAK": 1.1, "HSE06": 1.1, "r²SCAN with spin–orbit coupling": 0.84}, {"member": "W2B (I4/mcm)", "note": "In HSE06 the program warned of a possible lower state, with a gap or unpaired spins, though true metals can get that warning too. None was searched for. Its lattice has imaginary harmonic phonons at 295 K in r²SCAN, of up to 11i meV. Whether the real crystal keeps this structure wasn't calculated.", "r²SCAN": 1.9, "PBEsol": 2.1, "LAK": 1.7, "HSE06": 1.6, "r²SCAN with spin–orbit coupling": 1.1}], "agreement": {"margin": 0.01, "all methods": {"on_each_member's_sign": {"agree": 3, "disagree": 0}, "on_each_pair's_order": {"agree": 3, "disagree": 0}}, "PBEsol against r²SCAN": {"on_each_member's_sign": {"agree": 3, "disagree": 0}, "on_each_pair's_order": {"agree": 3, "disagree": 0}, "mean_difference": 0.113, "mean_absolute_difference_as_percent_of_the_mean_size": 8.6, "mean_absolute_difference_in_changes_between_members_as_percent_of_their_mean_size": 15.1}, "LAK against r²SCAN": {"on_each_member's_sign": {"agree": 3, "disagree": 0}, "on_each_pair's_order": {"agree": 3, "disagree": 0}, "mean_difference": -0.107, "mean_absolute_difference_as_percent_of_the_mean_size": 8.1, "mean_absolute_difference_in_changes_between_members_as_percent_of_their_mean_size": 17.0}, "HSE06 against r²SCAN": {"on_each_member's_sign": {"agree": 3, "disagree": 0}, "on_each_pair's_order": {"agree": 3, "disagree": 0}, "mean_difference": -0.143, "mean_absolute_difference_as_percent_of_the_mean_size": 10.9, "mean_absolute_difference_in_changes_between_members_as_percent_of_their_mean_size": 25.5}, "r²SCAN with spin–orbit coupling against r²SCAN": {"on_each_member's_sign": {"agree": 3, "disagree": 0}, "on_each_pair's_order": {"agree": 3, "disagree": 0}, "mean_difference": -0.427, "mean_absolute_difference_as_percent_of_the_mean_size": 32.5, "mean_absolute_difference_in_changes_between_members_as_percent_of_their_mean_size": 64.2}}}]}